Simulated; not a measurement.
{"formula": "Ca2MgSi2O7", "space_group": "P-42_1m", "property": "Raman spectrum", "method": {"name": "harmonic modes at Γ, from force constants, Born charges and Raman tensors by perturbation theory in r²SCAN, with Placzek's formula for a powder's areas at 532 nm and 300 K, off resonance", "program": "The DFT code, with our own scripts for the modes, their symmetries and their areas", "known_error": "In our tests on 40 insulators, half of 110 measured Raman lines were met within 1.4%, and nine in ten within 7%; the line of largest area was the one that is measured strongest in 8 of 10 crystals (whose spectra we took from memory), and no efficiency was set against a measured one."}, "notes": ["Strongest means of largest area. Widths aren't calculated, and a narrow line may stand taller.", "Only a few kinds of bond are examined in naming a mode's motion, so it may also stretch others.", "The remaining notes are on the crystal's structure and ground state.", "The gap in r²SCAN is typically 20 to 30% too narrow, by our tests."], "caution": "Some of these results are doubtful; see the notes after them.", "structure": {"cell": {"a": 7.821, "c": 4.984}, "sites": [["Ca", "4e", 0.1682, 0.6682, 0.4956], ["Mg", "2a", 0, 0, 0], ["Si", "4e", 0.3591, 0.8591, 0.0689], ["O", "2c", 0, 0.5, 0.8141], ["O", "4e", 0.3582, 0.8582, 0.7477], ["O", "8f", 0.0819, 0.1847, 0.7813]], "relaxed_in": "r²SCAN", "starting_structure": "a calculated one from the Materials Project"}, "values": {"lines_allowed_by_symmetry": 45, "strongest_line_cm-1": 912, "strongest_line_percent_of_area": 31, "strongest_line_efficiency_1e-9_per_cm_per_sr": 27, "total_efficiency_1e-9_per_cm_per_sr": 89, "lines": [{"frequency_cm-1": 70, "symmetry": "E", "area_percent_of_strongest": "<1", "kinetic_energy_and_motion": "O 55%, Ca 30%"}, {"frequency_cm-1": 89, "symmetry": "B1", "area_percent_of_strongest": 32, "kinetic_energy_and_motion": "Ca 91%"}, {"frequency_cm-1": 126, "symmetry": "A1", "area_percent_of_strongest": 2, "kinetic_energy_and_motion": "Ca 92%"}, {"frequency_cm-1": 126, "symmetry": "E", "area_percent_of_strongest": "<1", "kinetic_energy_and_motion": "Ca 49%, O 41%"}, {"frequency_cm-1": 147, "symmetry": "B1", "area_percent_of_strongest": "<1", "kinetic_energy_and_motion": "O 73%, Si 22%; turns Si₂O₇ groups"}, {"frequency_cm-1": 154, "symmetry": "E", "area_percent_of_strongest": 7, "kinetic_energy_and_motion": "O 51%, Ca 28%, Si 16%"}, {"frequency_cm-1": 167, "symmetry": "E", "area_percent_of_strongest": 6, "kinetic_energy_and_motion": "Ca 65%, O 27%"}, {"frequency_cm-1": 184, "symmetry": "B2", "area_percent_of_strongest": "<1", "kinetic_energy_and_motion": "Ca 58%, O 38%"}, {"frequency_cm-1": 188, "symmetry": "E", "area_percent_of_strongest": 6, "kinetic_energy_and_motion": "O 59%, Si 31%; shifts Si₂O₇ groups"}, {"frequency_cm-1": 195, "symmetry": "A1", "area_percent_of_strongest": 1, "kinetic_energy_and_motion": "O 62%, Si 28%; shifts Si₂O₇ groups"}, {"frequency_cm-1": 211, "symmetry": "B1", "area_percent_of_strongest": 3, "kinetic_energy_and_motion": "Mg 51%, O 41%"}, {"frequency_cm-1": 217, "symmetry": "A1", "area_percent_of_strongest": 6, "kinetic_energy_and_motion": "O 42%, Ca 40%, Si 18%"}, {"frequency_cm-1": 221, "symmetry": "E", "area_percent_of_strongest": 9, "kinetic_energy_and_motion": "O 67%, Mg 22%; turns Si₂O₇ groups"}, {"frequency_cm-1": 248, "symmetry": "B2", "area_percent_of_strongest": 1, "kinetic_energy_and_motion": "O 44%, Mg 26%, Ca 25%"}, {"frequency_cm-1": 261, "symmetry": "E", "area_percent_of_strongest": 4, "kinetic_energy_and_motion": "Ca 61%, O 38%"}, {"frequency_cm-1": 262, "symmetry": "B1", "area_percent_of_strongest": "<1", "kinetic_energy_and_motion": "O 99%; bends Si₂O₇ groups"}, {"frequency_cm-1": 264, "symmetry": "A1", "area_percent_of_strongest": 3, "kinetic_energy_and_motion": "Ca 54%, O 43%"}, {"frequency_cm-1": 273, "symmetry": "B2", "area_percent_of_strongest": "<1", "kinetic_energy_and_motion": "O 52%, Ca 32%"}, {"frequency_cm-1": 309, "symmetry": "A1", "area_percent_of_strongest": "<1", "kinetic_energy_and_motion": "O 94%; bends Si₂O₇ groups"}, {"frequency_cm-1": 312, "symmetry": "E", "area_percent_of_strongest": 33, "kinetic_energy_and_motion": "O 68%, Ca 17%; bends Si₂O₇ groups"}, {"frequency_cm-1": 318, "symmetry": "B2", "area_percent_of_strongest": 2, "kinetic_energy_and_motion": "Mg 30%, O 30%, Ca 30%"}, {"frequency_cm-1": 358, "symmetry": "E", "area_percent_of_strongest": 3, "kinetic_energy_and_motion": "O 60%, Mg 29%; bends Si₂O₇ groups"}, {"frequency_cm-1": 376, "symmetry": "B2", "area_percent_of_strongest": "<1", "kinetic_energy_and_motion": "O 62%, Ca 21%, Si 18%; bends Si₂O₇ groups"}, {"frequency_cm-1": 393, "symmetry": "E", "area_percent_of_strongest": "<1", "kinetic_energy_and_motion": "O 51%, Mg 42%"}, {"frequency_cm-1": 442, "symmetry": "B1", "area_percent_of_strongest": 5, "kinetic_energy_and_motion": "O 70%, Si 30%; bends Si₂O₇ groups"}, {"frequency_cm-1": 464, "symmetry": "E", "area_percent_of_strongest": "<1", "kinetic_energy_and_motion": "O 66%, Si 31%; bends Si₂O₇ groups"}, {"frequency_cm-1": 473, "symmetry": "A1", "area_percent_of_strongest": 7, "kinetic_energy_and_motion": "O 95%; bends Si₂O₇ groups"}, {"frequency_cm-1": 491, "symmetry": "B2", "area_percent_of_strongest": "<1", "kinetic_energy_and_motion": "O 87%; bends Si₂O₇ groups"}, {"frequency_cm-1": 514, "symmetry": "E", "area_percent_of_strongest": "<1", "kinetic_energy_and_motion": "O 78%; bends Si₂O₇ groups"}, {"frequency_cm-1": 545, "symmetry": "B1", "area_percent_of_strongest": 1, "kinetic_energy_and_motion": "O 52%, Mg 40%; stretches Mg–O"}, {"frequency_cm-1": 586, "symmetry": "E", "area_percent_of_strongest": 1, "kinetic_energy_and_motion": "O 50%, Mg 36%; stretches Mg–O"}, {"frequency_cm-1": 606, "symmetry": "A1", "area_percent_of_strongest": 15, "kinetic_energy_and_motion": "O 73%, Si 27%; bends Si₂O₇ groups"}, {"frequency_cm-1": 626, "symmetry": "E", "area_percent_of_strongest": "<1", "kinetic_energy_and_motion": "O 65%, Mg 22%; bends Si₂O₇ groups"}, {"frequency_cm-1": 636, "symmetry": "B2", "area_percent_of_strongest": "<1", "kinetic_energy_and_motion": "O 72%; bends Si₂O₇ groups"}, {"frequency_cm-1": 660, "symmetry": "A1", "area_percent_of_strongest": 62, "kinetic_energy_and_motion": "Si 50%, O 50%; stretches Si–O symmetrically"}, {"frequency_cm-1": 678, "symmetry": "B2", "area_percent_of_strongest": "<1", "kinetic_energy_and_motion": "Si 53%, O 45%; stretches Si–O symmetrically"}, {"frequency_cm-1": 856, "symmetry": "E", "area_percent_of_strongest": "<1", "kinetic_energy_and_motion": "O 87%; stretches Si–O symmetrically"}, {"frequency_cm-1": 912, "symmetry": "A1", "area_percent_of_strongest": 100, "kinetic_energy_and_motion": "O 79%, Si 21%; stretches Si–O symmetrically"}, {"frequency_cm-1": 916, "symmetry": "B2", "area_percent_of_strongest": "<1", "kinetic_energy_and_motion": "O 76%, Si 22%; stretches Si–O symmetrically"}, {"frequency_cm-1": 937, "symmetry": "B1", "area_percent_of_strongest": "<1", "kinetic_energy_and_motion": "O 60%, Si 39%; stretches Si–O antisymmetrically"}, {"frequency_cm-1": 940, "symmetry": "E", "area_percent_of_strongest": 2, "kinetic_energy_and_motion": "O 57%, Si 43%; stretches Si–O antisymmetrically"}, {"frequency_cm-1": 980, "symmetry": "E", "area_percent_of_strongest": "<1", "kinetic_energy_and_motion": "O 64%, Si 36%; stretches Si–O antisymmetrically"}, {"frequency_cm-1": 1006, "symmetry": "A1", "area_percent_of_strongest": 9, "kinetic_energy_and_motion": "O 55%, Si 45%; stretches Si–O antisymmetrically"}, {"frequency_cm-1": 1014, "symmetry": "B2", "area_percent_of_strongest": "<1", "kinetic_energy_and_motion": "O 53%, Si 46%; stretches Si–O antisymmetrically"}, {"frequency_cm-1": 1025, "symmetry": "E", "area_percent_of_strongest": "<1", "kinetic_energy_and_motion": "O 76%, Si 24%; stretches Si–O antisymmetrically"}], "optical_modes_by_where_symmetry_allows_them": {"Raman": "10A1 + 7B1", "Raman and infrared": "10B2 + 18E", "neither Raman nor infrared": "6A2"}, "mean_electronic_permittivity": 2.75}, "ground_state": {"method": "r²SCAN", "program": "dft", "energy_above_hull_meV_per_atom": 21, "magnetic_order": "none"}, "notes_on_the_results": {"notes": ["In the vibration at 912 cm⁻¹, with the largest move of an atom taken as 0.1 Å, the first-order changes of length include −0.07 to +0.13 Å for Si–O (1.60 to 1.66 Å long, and changing most at 1.60), −0.06 Å for Mg–O (1.92 Å long) and −0.06 to +0.01 Å for Ca–O (2.40 to 2.72 Å long, and changing most at 2.45).", "For the three strongest lines, the sites with at least 15% of the kinetic energy are: O3 (52%), O2 (26%) and Si (21%) in the A1 line at 912 cm⁻¹; Si (50%), O1 (21%) and O3 (16%) in the A1 line at 660 cm⁻¹; O3 (32%), O2 (32%) and Ca (17%) in the E line at 312 cm⁻¹. An element's sites are numbered in the structure's order.", "Polar modes are given at their transverse frequencies, with only the Raman area that is scattered within about 15 cm⁻¹ of those. Their longitudinal and oblique waves scatter at other frequencies, up to 1095 cm⁻¹, and are left out of the lines, the total and the shares.", "Its harmonic spectrum, by frozen waves, has a mode of 26i cm⁻¹ at X, so the crystal may distort at 0 K, and all of this is for the undistorted structure."]}, "run_times": {"this_property": ["r²SCAN DFPT Γ-point phonons, permittivity and Born charges with their ground state (24 atoms, 45 k-points, further k-points of its own for the field's response): 60 s on 16 vCPUs (Intel Xeon).", "r²SCAN DFPT Raman tensors and χ⁽²⁾ with their ground state (24 atoms, 16 k-points, 36-point k-mesh for the density and further k-points of its own for the field's response): 61 s on 16 vCPUs (AMD EPYC).", "Together these used 32 vCPU-minutes."]}}